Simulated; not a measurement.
{"series": "Zn on Ga in GaAlAs₂", "what_changes": "the dopant's concentration, and with it the shape of its ordered array", "about": "These values are gathered from the members' own records, and the series may have further members that aren't given here. A pair of members is compared in the methods that have both. The methods disagree on it if two put it in opposite orders, each by more than any stated margin, and it's otherwise too close to tell if one is within that margin. Signs are counted likewise. A percentage is null where the mean size is within the margin. Agreement between methods doesn't show that they're right.", "quantities": [{"quantity": "free electrons for each dopant, with holes negative", "methods_and_checks": ["Plane-wave PAW calculations in VASP 6.6.1 (our patched build) of ordered supercells with the undoped lattice, on r²SCAN's structures (with rVV10 in a layered host), with no spin–orbit coupling. Our own script unfolds their bands onto the host's."], "members": [{"member": "3.12% of the Ga sites (3.4×10²⁰ cm⁻³)", "r²SCAN": -1.0, "TASK": -1.0, "LAK": -1.0}, {"member": "6.25% of the Ga sites (6.8×10²⁰ cm⁻³)", "HSE06": -1.0, "r²SCAN": -1.0, "TASK": -1.0, "LAK": -1.0}, {"member": "12.5% of the Ga sites (1.4×10²¹ cm⁻³)", "HSE06": -1.0, "r²SCAN": -1.0, "TASK": -1.0, "LAK": -1.0}], "agreement": {"margin": 0.15, "all methods": {"on_each_member's_sign": {"agree": 3, "disagree": 0}, "on_each_pair's_order": {"agree": 0, "disagree": 0, "too_close_to_tell": 3}}, "TASK against r²SCAN": {"on_each_member's_sign": {"agree": 3, "disagree": 0}, "on_each_pair's_order": {"agree": 0, "disagree": 0, "too_close_to_tell": 3}, "mean_difference": 0.0, "mean_absolute_difference_as_percent_of_the_mean_size": 0.0, "mean_absolute_difference_in_changes_between_members_as_percent_of_their_mean_size": null}, "LAK against r²SCAN": {"on_each_member's_sign": {"agree": 3, "disagree": 0}, "on_each_pair's_order": {"agree": 0, "disagree": 0, "too_close_to_tell": 3}, "mean_difference": 0.0, "mean_absolute_difference_as_percent_of_the_mean_size": 0.0, "mean_absolute_difference_in_changes_between_members_as_percent_of_their_mean_size": null}, "HSE06 against r²SCAN": {"on_each_member's_sign": {"agree": 2, "disagree": 0}, "on_each_pair's_order": {"agree": 0, "disagree": 0, "too_close_to_tell": 1}, "mean_difference": 0.0, "mean_absolute_difference_as_percent_of_the_mean_size": 0.0, "mean_absolute_difference_in_changes_between_members_as_percent_of_their_mean_size": null}}}, {"quantity": "the change in the gap between the host's band edges, at the undoped lattice, in eV", "methods_and_checks": ["Plane-wave PAW calculations in VASP 6.6.1 (our patched build) of ordered supercells with the undoped lattice, on r²SCAN's structures (with rVV10 in a layered host), with no spin–orbit coupling. Our own script unfolds their bands onto the host's. None of these functionals has the carriers' dynamical screening, which narrows a real doped crystal's gap, and only the hybrid has part of their exchange. The gap's narrowing by carriers missed our check: for Si in β-Ga₂O₃ and Zn in GaAs, HSE06 gave only about 12% of that inferred from measurements, and the meta-GGAs about 5%. For 11 isovalent dopants in tetrahedral hosts and In₂O₃, HSE06's change of gap, with the lattice free, always had the measured sign, and a median error of 0.02 eV, or 18% (15 to 34% in the meta-GGAs). It missed our check on the differences between one host's dopants. The array's shape matters. For 147 dopants in two shapes of cell, scaled to one concentration, r²SCAN's change of gap differed by a median of 0.012 eV (28% of it), and for one in ten by over 0.04 eV, or more than its own size. The edges are the host's own, at Γ and at R, and each is the mean of any states that the dopant splits, at one k-point of the cell. Its own states, a split-off one or another valley may lie further into the gap."], "members": [{"member": "3.12% of the Ga sites (3.4×10²⁰ cm⁻³)", "r²SCAN": -0.015, "TASK": -0.018, "LAK": -0.023}, {"member": "6.25% of the Ga sites (6.8×10²⁰ cm⁻³)", "HSE06": -0.028, "r²SCAN": -0.004, "TASK": -0.017, "LAK": -0.023}, {"member": "12.5% of the Ga sites (1.4×10²¹ cm⁻³)", "HSE06": 0.028, "r²SCAN": 0.041, "TASK": 0.038, "LAK": 0.024}], "agreement": {"margin": 0.01, "all methods": {"on_each_member's_sign": {"agree": 2, "disagree": 0, "too_close_to_tell": 1}, "on_each_pair's_order": {"agree": 2, "disagree": 0, "too_close_to_tell": 1}}, "TASK against r²SCAN": {"on_each_member's_sign": {"agree": 2, "disagree": 0, "too_close_to_tell": 1}, "on_each_pair's_order": {"agree": 2, "disagree": 0, "too_close_to_tell": 1}, "mean_difference": -0.00633, "mean_absolute_difference_as_percent_of_the_mean_size": 31.7, "mean_absolute_difference_in_changes_between_members_as_percent_of_their_mean_size": 17.9}, "LAK against r²SCAN": {"on_each_member's_sign": {"agree": 2, "disagree": 0, "too_close_to_tell": 1}, "on_each_pair's_order": {"agree": 2, "disagree": 0, "too_close_to_tell": 1}, "mean_difference": -0.0147, "mean_absolute_difference_as_percent_of_the_mean_size": 73.3, "mean_absolute_difference_in_changes_between_members_as_percent_of_their_mean_size": 19.6}, "HSE06 against r²SCAN": {"on_each_member's_sign": {"agree": 1, "disagree": 0, "too_close_to_tell": 1}, "on_each_pair's_order": {"agree": 1, "disagree": 0}, "mean_difference": -0.0185, "mean_absolute_difference_as_percent_of_the_mean_size": 82.2, "mean_absolute_difference_in_changes_between_members_as_percent_of_their_mean_size": 24.4}}}, {"quantity": "the change in the gap once the lattice is free, in eV", "methods_and_checks": ["Plane-wave PAW calculations in VASP 6.6.1 (our patched build) of ordered supercells with the undoped lattice, on r²SCAN's structures (with rVV10 in a layered host), with no spin–orbit coupling. Our own script unfolds their bands onto the host's. None of these functionals has the carriers' dynamical screening, which narrows a real doped crystal's gap, and only the hybrid has part of their exchange. The gap's narrowing by carriers missed our check: for Si in β-Ga₂O₃ and Zn in GaAs, HSE06 gave only about 12% of that inferred from measurements, and the meta-GGAs about 5%. For 11 isovalent dopants in tetrahedral hosts and In₂O₃, HSE06's change of gap, with the lattice free, always had the measured sign, and a median error of 0.02 eV, or 18% (15 to 34% in the meta-GGAs). It missed our check on the differences between one host's dopants. The array's shape matters. For 147 dopants in two shapes of cell, scaled to one concentration, r²SCAN's change of gap differed by a median of 0.012 eV (28% of it), and for one in ten by over 0.04 eV, or more than its own size. The edges are the host's own, at Γ and at R, and each is the mean of any states that the dopant splits, at one k-point of the cell. Its own states, a split-off one or another valley may lie further into the gap. To that is added the undoped host's change of gap, in r²SCAN, under the strain that would free the doped cell."], "members": [{"member": "3.12% of the Ga sites (3.4×10²⁰ cm⁻³)", "r²SCAN": -0.014, "TASK": -0.017, "LAK": -0.022}, {"member": "6.25% of the Ga sites (6.8×10²⁰ cm⁻³)", "HSE06": -0.027, "r²SCAN": -0.003, "TASK": -0.016, "LAK": -0.022}, {"member": "12.5% of the Ga sites (1.4×10²¹ cm⁻³)", "HSE06": 0.032, "r²SCAN": 0.045, "TASK": 0.042, "LAK": 0.028}], "agreement": {"margin": 0.01, "all methods": {"on_each_member's_sign": {"agree": 2, "disagree": 0, "too_close_to_tell": 1}, "on_each_pair's_order": {"agree": 2, "disagree": 0, "too_close_to_tell": 1}}, "TASK against r²SCAN": {"on_each_member's_sign": {"agree": 2, "disagree": 0, "too_close_to_tell": 1}, "on_each_pair's_order": {"agree": 2, "disagree": 0, "too_close_to_tell": 1}, "mean_difference": -0.00633, "mean_absolute_difference_as_percent_of_the_mean_size": 30.6, "mean_absolute_difference_in_changes_between_members_as_percent_of_their_mean_size": 16.9}, "LAK against r²SCAN": {"on_each_member's_sign": {"agree": 2, "disagree": 0, "too_close_to_tell": 1}, "on_each_pair's_order": {"agree": 2, "disagree": 0, "too_close_to_tell": 1}, "mean_difference": -0.0147, "mean_absolute_difference_as_percent_of_the_mean_size": 71.0, "mean_absolute_difference_in_changes_between_members_as_percent_of_their_mean_size": 18.6}, "HSE06 against r²SCAN": {"on_each_member's_sign": {"agree": 1, "disagree": 0, "too_close_to_tell": 1}, "on_each_pair's_order": {"agree": 1, "disagree": 0}, "mean_difference": -0.0185, "mean_absolute_difference_as_percent_of_the_mean_size": 77.1, "mean_absolute_difference_in_changes_between_members_as_percent_of_their_mean_size": 22.9}}}, {"quantity": "the Fermi level's depth into the valence band, in eV", "methods_and_checks": ["Plane-wave PAW calculations in VASP 6.6.1 (our patched build) of ordered supercells with the undoped lattice, on r²SCAN's structures (with rVV10 in a layered host), with no spin–orbit coupling. Our own script unfolds their bands onto the host's. The rise of the absorption edge, or of the Fermi level over the valence edge, missed our check: for 10 donors in oxides and GaN, HSE06's was always above the measured one, by a median of 0.24 eV, or 82%, and the meta-GGAs' by 0.23 to 0.29 eV. It had the right order in 39 of the 41 pairs of one lab's samples that differ by over 0.05 eV. Between two shapes of cell, for 120 donors and acceptors in r²SCAN, the dopant's effect on the Fermi level differed by a median of 0.006 eV (2% of its depth), and for one in ten by over 0.04 eV (9%). Its effect on the mass differed by under 4% of the mass for nine in ten."], "members": [{"member": "3.12% of the Ga sites (3.4×10²⁰ cm⁻³)", "r²SCAN": 0.118, "TASK": 0.121, "LAK": 0.116}, {"member": "6.25% of the Ga sites (6.8×10²⁰ cm⁻³)", "HSE06": 0.195, "r²SCAN": 0.18, "TASK": 0.185, "LAK": 0.179}, {"member": "12.5% of the Ga sites (1.4×10²¹ cm⁻³)", "HSE06": 0.273, "r²SCAN": 0.263, "TASK": 0.269, "LAK": 0.258}], "agreement": {"margin": 0.03, "all methods": {"on_each_member's_sign": {"agree": 3, "disagree": 0}, "on_each_pair's_order": {"agree": 3, "disagree": 0}}, "TASK against r²SCAN": {"on_each_member's_sign": {"agree": 3, "disagree": 0}, "on_each_pair's_order": {"agree": 3, "disagree": 0}, "mean_difference": 0.00467, "mean_absolute_difference_as_percent_of_the_mean_size": 2.5, "mean_absolute_difference_in_changes_between_members_as_percent_of_their_mean_size": 2.1}, "LAK against r²SCAN": {"on_each_member's_sign": {"agree": 3, "disagree": 0}, "on_each_pair's_order": {"agree": 3, "disagree": 0}, "mean_difference": -0.00267, "mean_absolute_difference_as_percent_of_the_mean_size": 1.4, "mean_absolute_difference_in_changes_between_members_as_percent_of_their_mean_size": 2.8}, "HSE06 against r²SCAN": {"on_each_member's_sign": {"agree": 2, "disagree": 0}, "on_each_pair's_order": {"agree": 1, "disagree": 0}, "mean_difference": 0.0125, "mean_absolute_difference_as_percent_of_the_mean_size": 5.6, "mean_absolute_difference_in_changes_between_members_as_percent_of_their_mean_size": 6.0}}}, {"quantity": "the holes' optical mass, in free electron masses", "methods_and_checks": ["Plane-wave PAW calculations in VASP 6.6.1 (our patched build) of ordered supercells with the undoped lattice, on r²SCAN's structures (with rVV10 in a layered host), with no spin–orbit coupling. Our own script unfolds their bands onto the host's. The masses missed our check against measured plasma energies: for 10 pairs of host and dopant, HSE06's median error was 32%, and the meta-GGAs' 19 to 34%. In HSE06, Mo in In₂O₃ got no mass, and counts as a miss. P in Ge was within 1%, Sn in In₂O₃ about 10% too light, C in GaAs 45% too heavy, and Nb in SrTiO₃ 65% too light. Two labs' masses for Al in ZnO themselves differ by a factor of 1.8. Between two shapes of cell, for 120 donors and acceptors in r²SCAN, the dopant's effect on the Fermi level differed by a median of 0.006 eV (2% of its depth), and for one in ten by over 0.04 eV (9%). Its effect on the mass differed by under 4% of the mass for nine in ten."], "members": [{"member": "3.12% of the Ga sites (3.4×10²⁰ cm⁻³)", "r²SCAN": 0.475, "TASK": 0.474, "LAK": 0.495}, {"member": "6.25% of the Ga sites (6.8×10²⁰ cm⁻³)", "HSE06": 0.468, "r²SCAN": 0.487, "TASK": 0.484, "LAK": 0.503}, {"member": "12.5% of the Ga sites (1.4×10²¹ cm⁻³)", "HSE06": 0.491, "r²SCAN": 0.513, "TASK": 0.507, "LAK": 0.529}], "agreement": {"margin": 0.04, "all methods": {"on_each_member's_sign": {"agree": 3, "disagree": 0}, "on_each_pair's_order": {"agree": 0, "disagree": 0, "too_close_to_tell": 3}}, "TASK against r²SCAN": {"on_each_member's_sign": {"agree": 3, "disagree": 0}, "on_each_pair's_order": {"agree": 0, "disagree": 0, "too_close_to_tell": 3}, "mean_difference": -0.00333, "mean_absolute_difference_as_percent_of_the_mean_size": 0.7, "mean_absolute_difference_in_changes_between_members_as_percent_of_their_mean_size": null}, "LAK against r²SCAN": {"on_each_member's_sign": {"agree": 3, "disagree": 0}, "on_each_pair's_order": {"agree": 0, "disagree": 0, "too_close_to_tell": 3}, "mean_difference": 0.0173, "mean_absolute_difference_as_percent_of_the_mean_size": 3.5, "mean_absolute_difference_in_changes_between_members_as_percent_of_their_mean_size": null}, "HSE06 against r²SCAN": {"on_each_member's_sign": {"agree": 2, "disagree": 0}, "on_each_pair's_order": {"agree": 0, "disagree": 0, "too_close_to_tell": 1}, "mean_difference": -0.0205, "mean_absolute_difference_as_percent_of_the_mean_size": 4.1, "mean_absolute_difference_in_changes_between_members_as_percent_of_their_mean_size": null}}}, {"quantity": "the holes' optical mass over that of the undoped host's rigid bands with as many, less one, in %", "methods_and_checks": ["Plane-wave PAW calculations in VASP 6.6.1 (our patched build) of ordered supercells with the undoped lattice, on r²SCAN's structures (with rVV10 in a layered host), with no spin–orbit coupling. Our own script unfolds their bands onto the host's. Between two shapes of cell, for 120 donors and acceptors in r²SCAN, the dopant's effect on the Fermi level differed by a median of 0.006 eV (2% of its depth), and for one in ten by over 0.04 eV (9%). Its effect on the mass differed by under 4% of the mass for nine in ten."], "members": [{"member": "3.12% of the Ga sites (3.4×10²⁰ cm⁻³)", "r²SCAN": 3.0, "TASK": 4.0, "LAK": 4.0}, {"member": "6.25% of the Ga sites (6.8×10²⁰ cm⁻³)", "HSE06": 1.0, "r²SCAN": 2.0, "TASK": 2.0, "LAK": 2.0}, {"member": "12.5% of the Ga sites (1.4×10²¹ cm⁻³)", "HSE06": 0.0, "r²SCAN": 1.0, "TASK": 2.0, "LAK": 1.0}], "agreement": {"margin": 8.0, "all methods": {"on_each_member's_sign": {"agree": 0, "disagree": 0, "too_close_to_tell": 3}, "on_each_pair's_order": {"agree": 0, "disagree": 0, "too_close_to_tell": 3}}, "TASK against r²SCAN": {"on_each_member's_sign": {"agree": 0, "disagree": 0, "too_close_to_tell": 3}, "on_each_pair's_order": {"agree": 0, "disagree": 0, "too_close_to_tell": 3}, "mean_difference": 0.667, "mean_absolute_difference_as_percent_of_the_mean_size": null, "mean_absolute_difference_in_changes_between_members_as_percent_of_their_mean_size": null}, "LAK against r²SCAN": {"on_each_member's_sign": {"agree": 0, "disagree": 0, "too_close_to_tell": 3}, "on_each_pair's_order": {"agree": 0, "disagree": 0, "too_close_to_tell": 3}, "mean_difference": 0.333, "mean_absolute_difference_as_percent_of_the_mean_size": null, "mean_absolute_difference_in_changes_between_members_as_percent_of_their_mean_size": null}, "HSE06 against r²SCAN": {"on_each_member's_sign": {"agree": 0, "disagree": 0, "too_close_to_tell": 2}, "on_each_pair's_order": {"agree": 0, "disagree": 0, "too_close_to_tell": 1}, "mean_difference": -1.0, "mean_absolute_difference_as_percent_of_the_mean_size": null, "mean_absolute_difference_in_changes_between_members_as_percent_of_their_mean_size": null}}}, {"quantity": "the lattice's mean linear strain over the dopants' density, in Å³", "methods_and_checks": ["r²SCAN in VASP 6.6.1 (our patched build): the stress of an ordered supercell, relaxed at the undoped lattice, over the host's stiffness. Against measured lattices, for 17 dopants in Si, Ge, diamond, GaAs, GaSb and two oxides, the median error in the strain over the dopants' density was 0.25 Å³, or 9%, with every sign right, which passed our check. In those oxides, Nb's in SrTiO₃ was 1% too large, and Sn's in In₂O₃ 37% too small. It has no layered host."], "members": [{"member": "3.12% of the Ga sites (3.4×10²⁰ cm⁻³)", "r²SCAN": -0.26}, {"member": "6.25% of the Ga sites (6.8×10²⁰ cm⁻³)", "r²SCAN": -0.29}, {"member": "12.5% of the Ga sites (1.4×10²¹ cm⁻³)", "r²SCAN": -0.32}]}]}